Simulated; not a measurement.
{"formula": "CaW2O6", "space_group": "Pmn2_1", "property": "surface energy and work function", "of": {"face": "(0 1 0)", "termination": "2 O, with Ca at 1.07 Å beneath it as cut"}, "method": {"name": "r²SCAN on a slab", "program": "dft", "known_error": "In our r²SCAN tests, work functions were 0.2 eV too low on average and up to 0.7 (37 faces of 16 crystals), and five elements' mean surface energies within 21% of measurement; compounds' are untested."}, "notes": ["The surface stress is rough: in our test on one face of a metal, it went from 0.8 to 1.9 N/m with the mesh and the thickness.", "The cut breaks 14.4 Ca–O (2.56 to 2.72 Å) and 9.6 W–O (1.94 Å) bonds per nm², for the two new faces together.", "The slab's atoms weren't shaken in DFT, so any distortion that orders the orbitals at the face may have been missed. In our tests with a U on six faces whose ions have a choice of orbitals, shaking lowered two surface energies, by 12 and 23%.", "The slab is bare and stoichiometric. A learned potential (PET-OMat) chose its cut and starting positions, from which r²SCAN relaxed it. A reconstruction may have been missed, and no other thickness was tried.", "The values leave out spin–orbit coupling."], "caution": "Some of these results are doubtful; see the notes after them.", "structure": {"cell": {"a": 7.701, "b": 5.431, "c": 5.408}, "sites": [["Ca", "2a", 0, 0.2257, 0], ["W", "4b", 0.2499, 0.7481, 0.0007], ["O", "2a", 0, 0.256, 0.4584], ["O", "2a", 0, 0.7554, 0.0351], ["O", "4b", 0.2277, 0.4659, 0.7851], ["O", "4b", 0.2335, 0.9708, 0.7212]], "relaxed_in": "r²SCAN", "starting_structure": "a calculated one from the Materials Project", "slab": {"atoms": 72, "thickness_A": 10.9, "surface_cell": {"a": 5.41, "b": 15.4, "gamma": 90.0}}}, "values": {"surface_energy_J_per_m2": 1.35, "work_function_eV": 3.65, "tensile_surface_stress_averaged_over_directions_N_per_m": -0.4, "outer_atoms_move_out_from_slab_middle_A": {"O": -0.03}}, "ground_state": {"method": "r²SCAN", "program": "dft", "energy_above_hull_meV_per_atom": 70, "magnetic_order": "none"}, "notes_on_the_results": {"notes": ["In r²SCAN+U (U = 3 eV on W) the crystal has a gap of 0.41 eV. Here it's relaxed and cut without the U, which our slabs keep only for closed shells, or for magnets with a clear gap. The slab's d or f electrons may still have settled in other orbitals than the crystal's, which isn't checked directly.", "The remaining notes are on the crystal's structure and ground state.", "The crystal's relaxation began in space group P1 with 18 atoms in the primitive cell, and ended within 0.03 Å of the higher symmetry of space group Pmn2_1."]}, "run_times": {"this_property": ["The learned potential PET-OMat, first guess at the structure, which DFT may not use (18 atoms): 9 s on 4 vCPUs (AMD EPYC).", "The learned potential PET-OMat, screening and relaxations of candidate slabs, 3 runs (at most 112 atoms): from 2.3 min (1 face) to 9.4 min (12 faces) on 16 vCPUs (AMD EPYC), summing to 16 min.", "r²SCAN relaxation in a fixed cell, 4 runs (cell with vacuum): from 48 s (36 atoms, 35 k-points, 7 steps) to 7.2 min (72 atoms, 21 k-points, 8 steps) on 16 vCPUs, summing to 12 min.", "r²SCAN single point, 8 runs: from 40 s (18 atoms, 900 k-points) to 4.7 min (72 atoms, 50 k-points, cell with vacuum) on 16 vCPUs (Intel Xeon), summing to 16 min.", "Together these used 12 vCPU-hours.", "These runs were for 4 cuts of its faces together."]}}